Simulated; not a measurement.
{"reaction": "[B(HO₂)(OH)₃]⁻ + H₂O₂ ⇌ [B(HO₂)₂(OH)₂]⁻ + H₂O", "what": "Exchange of hydroxide, oxide or water for H₂O₂, to give B(III) with 2 × peroxide, at a net charge of −1", "ligand": {"name": "peroxide", "as_a_neutral_molecule": "H₂O₂", "SMILES_without_its_movable_protons,_and_with_its_donors_numbered": "[O-:1][O-:2]"}, "about": "An equilibrium in water at 25 °C and infinite dilution, of the sort that decides what wet etches, cleans and polishes dissolve and keep in solution. A complex here has one central atom, and is given in its lowest form found, with whatever number of bound waters that has. Ions and ligands are crossed to fill series, so many of these species would really precipitate, polymerise or react further, or form too slowly to be seen, and none of that is considered.", "series": ["Exchange of hydroxide, oxide or water for H₂O₂, to give M(III) with 2 × peroxide, at a net charge of −1", "Exchange of hydroxide, oxide or water for L, with a charge of 0, to give B(III) with 2 × L, at a net charge of −1", "Exchange of hydroxide, oxide or water for H₂O₂, to give B(III) with n × peroxide, at a net charge of −1", "Exchange of hydroxide, oxide or water for H₂O₂, to give B(III) with 2 × peroxide, at a net charge of q"], "method": {"solvent": "There are two models of the water, both inside a continuum. The fuller one gives each solute 12 explicit outer waters, beyond any that are bound to its centre. The other has no outer waters. The continuum has no hydrogen bonds, and hydrates small or highly charged ions too weakly, so without outer waters a reaction that neutralises charge is often too favourable by many powers of ten.", "structures": "The learned potential OrbMol-v2, with a cheap continuum and corrections from DFT, searched the number of bound waters, the donors, the protons' places, the shape and the conformation. The lowest forms were then relaxed in B3LYP-D4 by PySCF, in C-PCM water with SMD's radii, with def2-SVP on H to F, def2-TZVP on heavier atoms (less the main groups' f functions), and diffuse functions on N, chalcogens and halogens. They were ranked by their free energy in ωB97M-V, the main method, less 8 kJ/mol for each bound water, which is our estimate of its gain from outer waters. The lowest was given outer waters, as were any close second and any likely form with one or two more bound waters, which may last only among outer ones. The lowest of those was then taken, by that method and the potential's vibrations, or by DFT's own where those were in doubt. It's used in every method. The model with no outer waters uses the form from which that cluster was begun, which needn't be its own lowest. Except under its clusters, a species is described below as it is with no outer waters.", "outer_waters": "The learned potential searched about 250 arrangements of the outer waters on that form, and B3LYP-D4 relaxed the whole of the likeliest cluster in which the solute keeps its protons and ligands. Its vibrations are from one-sided differences of DFT's forces, less the potential's estimate of their anharmonic error. A solute X has the chemical potential of X(H₂O)₁₂, less that of (H₂O)₁₂ at a twelfth of the liquid's concentration. One minimum so stands for the liquid's many arrangements. Bound waters may come off as it relaxes, which leaves more than 12 outer ones, and those further ones are subtracted at water's own chemical potential. The solute's conformation isn't searched again among the waters, so it may keep an inner hydrogen bond that they would really open. A free ligand, or an ion with only water's ligands, usually has the mean of two or three independent searches. Any CCSD(T) value with outer waters is ωB97M-V's, plus what CCSD(T) changes in the reaction without them, in which each proton is for this counted as H₃O⁺ less H₂O. There is none if a species has another form among the waters.", "free_energies": "All methods share the terms for nuclear motion: a rigid rotor with B3LYP-D4's unscaled harmonic vibrations, from differences of its forces, with Grimme's free-rotor entropy for modes under about 100 cm⁻¹. Small imaginary wavenumbers, which waters' nearly free turns often give, count as real. The terms include the spin's multiplicity and the symmetry number, which for a complex and its clusters is that of its donors on the nearest ideal polyhedron, halved if it's chiral and its ligand isn't. A linear complex has the whole molecule's, if that is larger. Other forms, conformers and orbital degeneracy aren't counted. Solutes are at 1 mol/L, and water is the pure liquid.", "energies": "Final energies are single points by PySCF, in the def2-TZVPD basis with density fitting, in SMD's continuum of water at 25 °C, with SMD18's radii for Br and I and at least 2 Å for each metal. Elements past Kr have def2's scalar-relativistic core potentials, and there is no other relativity, no spin–orbit coupling and no counterpoise correction. The second continuum is C-PCM, with 1.2 times the van der Waals radii (1.32 Å for H, and at least 2.4 Å for metals) and no surface tensions. The values in a vacuum are on the same structures. There most ions with two or more negative charges don't bind their last electrons, which only the basis holds in. CCSD(T) is a composite estimate of its basis limit in a vacuum, with ωB97M-V's solvation energy added: Hartree–Fock in quadruple zeta, MP2's correlation extrapolated from triple and quadruple zeta (both by PySCF), and Psi4's DLPNO-CCSD(T) less its local MP2 in triple zeta, with its normal cut-offs, but for a tight one on pairs and looser ones on triples. The bases are jun-cc-pV(n+d)Z for H, B to F and Al to Cl, cc-pwCVnZ for the d block, and aug-cc-pwCVnZ less its highest diffuse shell for the heavier p block, with core potentials from Cu on. The d block's outer cores and the heavier p block's d shells are correlated, and other cores are frozen. On 14 small reactions of ours, the local approximation was 0.014 eV (0.6% of their mean size) from canonical CCSD(T) on average, and at most 0.04 eV (3%), and bound every complex a little too weakly.", "water": "With outer waters, a water molecule's chemical potential is the step from (H₂O)₁₂ to (H₂O)₁₃, by the means of about 16 searches of each. Without them, it's that of one molecule in the continuum, at 55.34 mol/L.", "properties": "Charges, spins and Wiberg's bond orders are of ωB97M-V's orbitals in SMD, in intrinsic atomic orbitals that are built on the free atoms' Hartree–Fock orbitals. The frontier levels are that calculation's too, where the lowest empty one is often a diffuse state, and the dipole is about the centre of mass.", "tests": "Of 464 species that were searched again with twice the starts, 13 came out over 14 kJ/mol lower with outer waters, which is 2.5 powers of ten in a constant, and 13 as much higher. The largest fall was 25 kJ/mol. Of 925 searches of outer waters on ions that had several, 1 ended over 25 kJ/mol above their middle one, or the lower of two. Such a stray is left out, but wouldn't be noticed in a complex with a ligand, which nearly always has only one. In 189 reactions with no outer waters, ωB97M-V/def2-QZVPPD was 2.9 kJ/mol from the main method on average (4.2% of their free energies' mean size). In 189 reactions with no outer waters, ωB97M-V by Psi4 was 0.9 kJ/mol from the main method on average (1.3% of their free energies' mean size).", "runs": "The runs below include those on rival forms, whose warnings needn't apply to the forms that are used."}, "results": [{"model": "with 12 outer waters", "equation": "[B(HO₂)(OH)₃]⁻ + H₂O₂ ⇌ [B(HO₂)₂(OH)₂]⁻ + H₂O", "known_error": "We found too few measured constants of this sort to check it. As a rough guide, this is the check of our binding constants. Against 553 binding constants that were measured, or follow from measured constants, ωB97M-V's values with 12 outer waters were 2.5 powers of ten off on average (50% of their mean size), with a mean error of +1.8.", "scatter": "Independent searches of one solute's outer waters scatter by about 6 kJ/mol, which here is a standard deviation of about 1.5 in the value.", "log₁₀ K of exchange": {"ωB97M-V": 3.4, "PBE0-D3(BJ)": 3.1, "r²SCAN-D4": 3.4, "CCSD(T)": 3.8}, "agreement": "The 4 methods agree in sign, and span 0.7, or 21% of ωB97M-V's value. They share the structures and the model of the water, whose errors aren't in that spread."}, {"model": "with no outer waters", "equation": "[B(HO₂)(OH)₃]⁻ + H₂O₂ ⇌ [B(HO₂)₂(OH)₂]⁻ + H₂O", "known_error": "We found too few measured constants of this sort to check it. As a rough guide, this is the check of our binding constants. Against 553 binding constants that were measured, or follow from measured constants, ωB97M-V's values with no outer waters were 9.3 powers of ten off on average (185% of their mean size), with a mean error of +9.3.", "log₁₀ K of exchange": {"ωB97M-V": 0.9, "PBE0-D3(BJ)": 0.8, "r²SCAN-D4": 1.6, "LC-ωPBE-D3(BJ)": 0.5, "CCSD(T)": 1.2}, "agreement": "The 5 methods agree in sign, and span 1.1. They share the structures and the model of the water, whose errors aren't in that spread.", "in_another_continuum": {"ωB97M-V in C-PCM": 1.8}}], "free_energy's_parts_kJ_per_mol": {"ωB97M-V energy in a vacuum": -38.0, "ωB97M-V SMD solvation": 19.4, "B3LYP-D4 nuclear motion, with spin and symmetry": 13.8, "total with no outer waters": -4.9, "ωB97M-V change to the model with outer waters": -14.7, "total with 12 outer waters": -19.6}, "species": [{"species": "[B(HO₂)(OH)₃]⁻", "spin": "singlet", "coordination_number": 4, "shape": "tetrahedral", "bonds_to_the_centre": [{"donor": "O of HO₂", "B3LYP-D4_lengths_Å": [1.526], "ωB97M-V_bond_orders": [0.65]}, {"donor": "OH", "B3LYP-D4_lengths_Å": [1.458, 1.46, 1.465], "ωB97M-V_bond_orders": [0.8, 0.8, 0.79]}], "ωB97M-V_charges_e": {"B": 0.9, "HO₂": -0.55, "OH, on average": -0.45}, "the_ligands'_movable_protons_are_on": {"O": 1}, "most_positive_proton": {"on": "O", "ωB97M-V_charge_e": 0.405, "B3LYP-D4_bond_length_Å": 0.975}, "ωB97M-V_levels_eV": {"highest filled": -9.76, "lowest empty": 0.831}, "ωB97M-V_dipole_D": 3.28, "ωB97M-V_SMD_solvation_energy_kJ_per_mol": -309.8, "CCSD_T1_diagnostic": 0.0131, "B3LYP-D4_zero_point_energy_kJ_per_mol": 164.7, "symmetry_number": 3, "searched": {"relaxations by the learned potential": 396, "constitutions ranked by DFT": 23, "forms that DFT began to relax": 6}, "other_forms": [{"form": "[B(O₂)(OH)₂]⁻", "spin": "singlet", "shape": "tetrahedral", "donors": {"O of O₂": 2, "OH": 2}, "free_energy_above_it_with_no_outer_waters_kJ_per_mol": {"ωB97M-V": 15.4, "PBE0-D3(BJ)": 13.5, "r²SCAN-D4": 14.8, "LC-ωPBE-D3(BJ)": 15.2}}, {"form": "[BO(HO₂)(OH)]⁻", "spin": "singlet", "shape": "trigonal planar", "donors": {"O of HO₂": 1, "O": 1, "OH": 1}, "the_ligands'_movable_protons_are_on": {"O": 1}, "free_energy_above_it_with_no_outer_waters_kJ_per_mol": {"ωB97M-V": 18.9, "PBE0-D3(BJ)": 15.6, "r²SCAN-D4": 18.1, "LC-ωPBE-D3(BJ)": 18.3}}], "its_clusters_with_outer_waters": [{"hydrogen_bonds_given_to_the_outer_waters": 3, "hydrogen_bonds_taken_from_them": 6, "ωB97M-V_charge_on_them_e": -0.22, "B3LYP-D4_bonds_to_the_centre_Å": {"O of HO₂": [1.531], "OH": [1.448, 1.461, 1.476]}, "ωB97M-V_chemical_potential_less_that_with_no_outer_waters_kJ_per_mol": 8.6}]}, {"species": "H₂O₂", "spin": "singlet", "the_ligands'_movable_protons_are_on": {"O": 2}, "most_positive_proton": {"on": "O", "ωB97M-V_charge_e": 0.427, "B3LYP-D4_bond_length_Å": 0.975}, "ωB97M-V_most_negative_donor's_charge_e": -0.43, "ωB97M-V_levels_eV": {"highest filled": -11.226, "lowest empty": 1.436}, "ωB97M-V_dipole_D": 2.77, "ωB97M-V_SMD_solvation_energy_kJ_per_mol": -37.8, "CCSD_T1_diagnostic": 0.012, "B3LYP-D4_zero_point_energy_kJ_per_mol": 68.7, "symmetry_number": 2, "searched": {"relaxations by the learned potential": 88, "constitutions ranked by DFT": 1, "forms that DFT began to relax": 1}, "its_clusters_with_outer_waters": [{"hydrogen_bonds_given_to_the_outer_waters": 2, "hydrogen_bonds_taken_from_them": 3, "ωB97M-V_charge_on_them_e": 0.06, "ωB97M-V_chemical_potential_less_that_with_no_outer_waters_kJ_per_mol": 17.4}, {"hydrogen_bonds_given_to_the_outer_waters": 2, "hydrogen_bonds_taken_from_them": 3, "ωB97M-V_charge_on_them_e": 0.05, "ωB97M-V_chemical_potential_less_that_with_no_outer_waters_kJ_per_mol": 14.0}, {"hydrogen_bonds_given_to_the_outer_waters": 2, "hydrogen_bonds_taken_from_them": 3, "ωB97M-V_charge_on_them_e": 0.04, "ωB97M-V_chemical_potential_less_that_with_no_outer_waters_kJ_per_mol": 11.1}]}, {"species": "[B(HO₂)₂(OH)₂]⁻", "spin": "singlet", "coordination_number": 4, "shape": "tetrahedral", "bonds_to_the_centre": [{"donor": "O of HO₂", "B3LYP-D4_lengths_Å": [1.494, 1.501], "ωB97M-V_bond_orders": [0.7, 0.69]}, {"donor": "OH", "B3LYP-D4_lengths_Å": [1.444, 1.456], "ωB97M-V_bond_orders": [0.83, 0.8]}], "ωB97M-V_charges_e": {"B": 0.89, "HO₂, on average": -0.52, "OH, on average": -0.43}, "the_ligands'_movable_protons_are_on": {"O": 2}, "most_positive_proton": {"on": "O", "ωB97M-V_charge_e": 0.414, "B3LYP-D4_bond_length_Å": 0.974}, "ωB97M-V_levels_eV": {"highest filled": -9.621, "lowest empty": 0.865}, "ωB97M-V_dipole_D": 4.2, "ωB97M-V_SMD_solvation_energy_kJ_per_mol": -297.5, "CCSD_T1_diagnostic": 0.0135, "B3LYP-D4_zero_point_energy_kJ_per_mol": 175.8, "symmetry_number": 2, "searched": {"relaxations by the learned potential": 528, "constitutions ranked by DFT": 23, "forms that DFT began to relax": 10}, "other_forms": [{"form": "[B(HO₂)(O₂)(OH)]⁻", "spin": "singlet", "shape": "tetrahedral", "donors": {"O of O₂": 2, "O of HO₂": 1, "OH": 1}, "the_ligands'_movable_protons_are_on": {"O": 1}, "free_energy_above_it_with_no_outer_waters_kJ_per_mol": {"ωB97M-V": 21.9, "PBE0-D3(BJ)": 19.8, "r²SCAN-D4": 20.6, "LC-ωPBE-D3(BJ)": 21.9}}], "B3LYP-D4_harmonic_wavenumbers_cm⁻¹": "90 123 176 217 232 271 312 371 393 420 468 505 585 734 828 899 932 948 1025 1088 1139 1330 1364 3602 3722 3796 3821", "B3LYP-D4_atoms_Å": "B 0.000 0.000 0.000; O -0.376 2.237 0.827; O -0.514 1.370 -0.334; O 1.205 -0.142 -2.094; O 0.093 -0.676 -1.329; O 1.273 0.085 0.701; O -0.988 -0.720 0.768; H -0.609 -1.520 1.159; H 1.978 0.326 0.080; H 0.498 1.959 1.175; H 0.805 0.612 -2.563", "its_clusters_with_outer_waters": [{"hydrogen_bonds_given_to_the_outer_waters": 4, "hydrogen_bonds_taken_from_them": 8, "ωB97M-V_charge_on_them_e": -0.22, "B3LYP-D4_bonds_to_the_centre_Å": {"O of HO₂": [1.49, 1.5], "OH": [1.455, 1.457]}, "ωB97M-V_chemical_potential_less_that_with_no_outer_waters_kJ_per_mol": -1.0}], "the_first_cluster's_B3LYP-D4_atoms_Å": "B 0.000 0.000 0.000; O -0.476 1.690 1.674; O -0.492 1.393 0.261; O 0.964 0.793 -2.078; O 0.004 -0.111 -1.486; O 1.321 -0.154 0.590; O -0.966 -1.004 0.428; H -0.652 -1.558 1.177; H 1.807 -0.922 0.209; H 0.413 2.111 1.781; H 0.375 1.391 -2.627; O 2.191 2.314 1.370; H 2.760 2.232 2.150; H 2.099 1.394 1.022; O -0.691 2.387 -3.423; H -1.186 1.874 -4.080; H -1.345 2.568 -2.692; O -3.109 2.302 2.208; H -3.259 2.282 3.165; H -2.135 2.215 2.103; O 2.587 -1.152 -3.087; H 3.429 -0.780 -3.389; H 2.035 -0.371 -2.834; O -3.549 -0.168 0.926; H -3.467 0.678 1.420; H -2.616 -0.456 0.776; O -4.136 0.714 -1.634; H -4.003 0.365 -0.718; H -3.514 0.179 -2.182; O 2.648 -2.272 -0.573; H 3.563 -2.369 -0.272; H 2.714 -1.923 -1.497; O -2.226 -0.781 -3.008; H -2.358 -1.623 -2.518; H -1.427 -0.417 -2.564; O -2.228 -2.871 -1.145; H -1.761 -2.212 -0.573; H -3.086 -3.006 -0.716; O -2.303 2.762 -1.281; H -3.027 2.105 -1.420; H -1.689 2.303 -0.661; O -0.233 -2.619 2.572; H -0.981 -2.690 3.184; H 0.382 -1.969 2.990; O 1.548 -0.644 3.258; H 1.465 -0.382 2.304; H 1.128 0.077 3.750"}], "run_times": ["a search by a learned potential (OrbMol-v2, with a cheap continuum), with single points by B3LYP-D4 in C-PCM water in PySCF, 4 runs (3 to 14 atoms): 18 to 156 s each on 8 vCPUs (AMD EPYC, Intel Xeon).", "relaxation of the likeliest forms by B3LYP-D4 in C-PCM water, in PySCF, 5 runs (3 to 11 atoms): 17 to 198 s each on 4 vCPUs (AMD EPYC, Intel Xeon).", "a search by a learned potential (OrbMol-v2, with a cheap continuum), with single points and forces by B3LYP-D4 in C-PCM water in PySCF, 4 runs (10 to 14 atoms): 85 to 106 s each on 8 vCPUs (AMD EPYC, Intel Xeon).", "vibrations by B3LYP-D4 in C-PCM water, in PySCF, 7 runs (3 to 11 atoms): 5 to 178 s each on 4 vCPUs (AMD EPYC, Intel Xeon).", "def2-TZVPD single points in PySCF, in four functionals in SMD water, and in ωB97M-V also in C-PCM and a vacuum, 12 runs (3 to 11 atoms): 11 to 222 s each on 4 vCPUs (AMD EPYC, Intel Xeon).", "a search of outer waters by a learned potential (OrbMol-v2, with a cheap continuum), 5 runs (40 to 47 atoms): 383 to 715 s each on 32 vCPUs (AMD EPYC, Intel Xeon).", "relaxation with outer waters by B3LYP-D4 in C-PCM water, in PySCF, 5 runs (40 to 47 atoms): 251 to 628 s each on 16 vCPUs (AMD EPYC, Intel Xeon).", "vibrations with outer waters by B3LYP-D4 in C-PCM water, in PySCF, 5 runs (40 to 47 atoms): 796 to 1,865 s each on 32 vCPUs (AMD EPYC, Intel Xeon).", "def2-TZVPD single points in PySCF, in three functionals in SMD water, 2 runs (46 to 47 atoms): 727 to 740 s each on 16 vCPUs (AMD EPYC).", "def2-TZVPD single points in PySCF, in three functionals in SMD water, 3 runs (40 atoms): 822 to 1,223 s each on 8 vCPUs (AMD EPYC)."]}